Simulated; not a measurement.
{"formula": "CuCd2F8", "space_group": "C2/m", "property": "electric field gradients and quadrupole couplings", "method": {"name": "r²SCAN", "program": "dft", "known_error": "In our tests on 74 crystals, none a known magnet or with a U, 83 quadrupole couplings lay typically 10% from the measured ones, but small ones can be far off, and in four salts with nearly degenerate d orbitals Fe's Mössbauer splittings were mostly 1.6 to 3 times too large."}, "notes": ["The gradients are for atoms at rest. Vzz is the tensor's principal value of largest size. A coupling is the size of eQVzz/h, for the isotope's tabulated quadrupole moment Q (Stone, IAEA, INDC(NDS)-0833, 2021). A site's number counts its element's sites in the structure's order.", "The gradients are those of the magnetic state, whose order, uneven filling of the orbitals or slight distortion can give a site a gradient or an asymmetry that the structure's symmetry forbids. Where it makes a site's atoms differ, the largest is given. An NQR line leaves out the hyperfine field of that order, which would split it.", "The remaining notes are on the crystal's structure and ground state.", "r²SCAN can choose the wrong magnetic order, or give one to a crystal that really has none."], "caution": "The crystal's structure or ground state is in some doubt; see the notes after the results.", "structure": {"cell": {"a": 9.227, "b": 7.071, "c": 4.416, "beta": 109.48}, "sites": [["Cu", "2a", 0, 0, 0], ["Cd", "4i", 0.338, 0, 0.6453], ["F", "4i", 0.1175, 0, 0.7595], ["F", "4i", 0.4078, 0, 0.1945], ["F", "8j", 0.1327, 0.1804, 0.2611]], "relaxed_in": "r²SCAN", "starting_structure": "a calculated one from the Alexandria database"}, "values": {"sites": {"Cu": {"Vzz_1e21_V_per_m2": 6.81, "asymmetry": 0.15, "Vzz_axis": "towards a neighbouring F", "isotope": "63Cu", "quadrupole_coupling_size_MHz": 36.2, "highest_NQR_line_MHz": 18.2}, "Cd": {"Vzz_1e21_V_per_m2": 4.43, "asymmetry": 0.12}, "F1": {"Vzz_1e21_V_per_m2": 29.0, "asymmetry": 0.01}, "F2": {"Vzz_1e21_V_per_m2": -8.12, "asymmetry": 0.62}, "F3": {"Vzz_1e21_V_per_m2": 18.1, "asymmetry": 0.46}}}, "ground_state": {"method": "r²SCAN", "program": "dft", "energy_above_hull_meV_per_atom": 37, "magnetic_order": "antiferromagnetic"}, "notes_on_the_results": {"notes": ["By Löwdin's projections, Cu's d orbitals hold 8.72 electrons, and dxy + dx²−y² − (dxz + dyz)/2 − dz² is +0.22, with z along the axis of Vzz. These counts move charge from anions to cations, so they compare only between sites with like neighbours, and to about 0.03 electron. A positive imbalance makes Vzz more positive, but uneven p orbitals, which aren't counted, often outweigh it.", "The remaining notes are on the crystal's structure and ground state.", "Without a U, the gap in r²SCAN of a compound with moments on an open d shell can be several times too narrow."]}, "run_times": {"this_property": ["r²SCAN single point with electric field gradients (22 atoms, 144 k-points, spin-polarised): 27 s on 16 vCPUs (Intel Xeon).", "r²SCAN single point (22 atoms, 144 k-points, spin-polarised): 17 s on 16 vCPUs (AMD EPYC).", "Together these used 12 vCPU-minutes."]}}